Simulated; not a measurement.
{"formula": "RbC8", "space_group": "Fddd", "property": "sound speeds, the Debye temperature, and rough estimates of the thermal conductivity", "method": {"name": "Christoffel's equation for sound, starting from the crystal as relaxed in RPBE", "program": "dft", "run_in": "RPBE", "by_quantity": ["Debye temperature, longitudinal speed of sound, transverse speed of sound: RPBE, from the elastic constants"], "in_general": "The elastic constants, from strained cells in the ground state's own method, give the speeds and the Debye temperature. Cahill's model gives the conductivity of a glass, and Slack's formula a rough one for the crystal, with no scattering calculated and the anharmonicity guessed from Poisson's ratio. In our test on 51 measured crystals, with r²SCAN's elastic constants, Slack's was typically off by a factor of 2.6, either way. The ground state's own program gives the stresses. Our own scripts fit the elastic constants to them, and apply the published formulas."}, "structure": {"origin_choice": 2, "cell": {"a": 4.995, "b": 8.656, "c": 23.788}, "sites": [["Rb", "8a", 0.125, 0.125, 0.125], ["C", "32h", 0.125, 0.2916, 0], ["C", "32h", 0.125, 0.2916, 0.5008]], "relaxed_in": "RPBE", "starting_structure": "a calculated one from the Alexandria database"}, "values": {"longitudinal_sound_speed_of_a_polycrystal_in_km/s": 8.38, "shear_sound_speed_of_a_polycrystal_in_km/s": 5.14, "Debye_mean_of_the_sound_speeds_in_km/s": 2.12, "highest_sound_speed_in_any_direction_in_km/s": 15.35, "lowest_sound_speed_in_any_direction_in_km/s": 1.07, "acoustic_impedance_of_a_polycrystal_in_MRayl": 19.6, "Debye_temperature_from_the_elastic_constants_in_K": 261, "least_lattice_thermal_conductivity_at_300_K_by_Cahill's_model_in_W/(m_K)": 1.33, "lattice_thermal_conductivity_at_300_K_by_Slack's_formula_in_W/(m_K)": null}, "notes_on_the_results": {"notes": ["Sound, from the elastic constants by the DFT code's RPBE: in a polycrystal 8.38 km/s lengthwise and 5.14 in shear, from a bulk modulus of 82.1 GPa, a shear modulus of 61.9 GPa and a density of 2.34 g/cm³. Its acoustic impedance is 19.6 MRayl.", "The three waves' speeds in km/s are 15.35, 10.12 and 1.07 along a; 15.34, 10.12 and 1.16 along b; 2.74, 1.16 and 1.07 along c. Over all directions they range from 1.07 to 15.35.", "Debye temperature: 261 K, from a mean speed of 2.12 km/s, which is over the single crystal's directions and weights the slowest waves most.", "Cahill's model gives 1.33 W/(m K) at 300 K for the conductivity that its lattice would have as a glass, which is roughly the least that it could have.", "In RPBE it is a metal, whose electrons carry and scatter heat, so Slack's estimate is left out."]}, "run_times": {"this_calculation": ["RPBE relaxation in a fixed cell for the elastic constants, 6 runs (18 atoms, 14×14×14 k-mesh): from 95 s to 3.7 min (both of those: 5 steps) on 16 vCPUs, summing to 13 min."]}}